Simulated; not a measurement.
{"material": "amorphous SiO₂/largely crystalline HfO₂ with an oxide layer of Rb", "family": "dipole layers between amorphous silica and largely crystalline hafnia", "design": {"dopant": "Rb", "codopant": null, "share": 50}, "added_cations_1e14_per_cm2": {"Rb": 7.26}, "method": "Learned potentials made this structure. NEP89 quenched the two films, and PET-MAD relaxed them, and then, with every mass set to 25 u, melted the middle of the stack at 5000 K, held it at 3200 K for 4.5 ps, cooled it to 1400 K in 9 ps and then to 100 K, and relaxed it. r²SCAN at 500 eV (PAW, Γ point, dipole correction) then relaxed it for up to 12 steps, towards 0.12 eV/Å. Atoms tagged 0 stayed where the potentials put them, and those tagged 2 moved as one body. The undoped stacks' and crystalline oxides' values were calculated beforehand in the DFT code, with the same PAW files. A threshold shift is the vacuum step of a blank, which is the same stack with a layer of HfO₂, less this stack's.", "check_against_measurements": "This method missed its check: for six elements, differences between mean shifts were 0.32 V off, where 0.25 was allowed and predicting no change gives 0.44. That supports a large change's direction, and not its size. The other quantities are unchecked. No measured shift was compared for Rb.", "limits": "There is no silicon channel, gate metal or fixed charge, and the layer was put at the interface by hand. The potentials have no explicit long-range electrostatics. PET-MAD's energies favour large dipoles more than r²SCAN's do, so it probably exaggerates differences between layers. The slab's free faces can set its gap. The melt's height is fixed by an assumed volume for each oxide, which the added thickness mostly repeats.", "note": "This is one small glass. Its step scatters from glass to glass by 0.6 to 1.2 V, depending on the layer, so only the mean of many is a prediction. A state's shares are as the DFT code divides it among the atoms, and another division would give other shares.", "zero_of_the_shifts": "The blank only adds HfO₂ to HfO₂, which should shift nothing, yet its vacuum step lies 0.26 ± 0.05 V from that of the stack with no layer, for an unknown cause. So the zero of these shifts is unsure by about that much, and those from the blank were mostly more negative than the measured ones.", "threshold_shift_of_all_cells_V": {"mean": -2.166, "standard_error": 0.126, "cells": 112, "mean_from_the_stack_with_no_layer": -1.906}, "r2SCAN": {"vacuum_step_hafnia_less_silica_eV": 1.177, "slab_gap_eV": 2.522, "highest_filled_state_shares": {"O": 0.92, "Si": 0.0, "Hf": 0.06, "Rb": 0.02}, "lowest_empty_state_shares": {"O": 0.69, "Si": 0.26, "Hf": 0.0, "Rb": 0.05}, "threshold_shift_V": -2.748, "largest_force_left_eV_per_angstrom": 0.737, "dopants": {"Rb": {"effective_coordination_number": 4.54, "oxygen_bond_angstrom": 2.818, "share_of_its_oxygens_on_Si": 0.4, "share_of_its_oxygens_on_Hf": 0.6}}, "Si_O_Si_bridges": 46, "oxygens_on_one_Si": 4, "O_O_bonds": 0}, "structure_from_the_learned_potentials": {"cell_angstrom": [10.5, 10.5, 29.0], "elements": "O Si Si O O Si Si O O Si O O O O O O Si Si O O O O O Si O O O O O Si O O Si Si Si O O O O O Si O Si O O Si O Si O O O O O O Si Si Si O Si O Si O O O O O Si Si Si O O O O O O O Hf O O Hf Hf O Hf O Hf O O Hf O O O Hf O O Hf O Hf O O Hf O O O O Hf O O O Hf Hf O O O Hf O Hf O Hf O O O Hf O Hf O Hf O O O Hf O O Hf O O Hf O Hf O O O Hf O O Rb Rb O Rb Rb Rb O O Rb Rb Rb O", "tags": "011101101001001000001100111100000101100011010011010001100011010011011000122121121211212112122221111211222212211222212111211221121211122122112122111111111111", "positions_angstrom": [[3.617, 1.126, 7.156], [9.593, 1.742, 11.779], [7.886, 10.265, 13.718], [8.964, 1.396, 10.271], [2.63, 7.328, 5.33], [8.784, 7.608, 12.342], [1.678, 0.932, 10.457], [6.095, 4.151, 5.567], [8.67, 6.015, 12.796], [1.507, 3.139, 5.952], [9.418, 0.23, 5.784], [2.039, 8.378, 9.731], [2.141, 4.634, 5.713], [0.182, 6.115, 5.776], [5.985, 3.228, 10.026], [10.441, 2.784, 5.62], [6.279, 2.517, 5.757], [1.749, 6.162, 6.106], [7.219, 9.412, 6.635], [8.988, 1.961, 7.706], [2.521, 10.298, 11.28], [9.268, 3.251, 12.32], [2.459, 2.173, 5.056], [8.832, 9.543, 6.736], [6.891, 4.324, 12.132], [4.484, 8.425, 10.783], [0.47, 6.518, 10.659], [2.363, 7.767, 12.221], [9.32, 8.074, 6.34], [2.61, 7.685, 8.425], [4.846, 8.746, 6.096], [6.202, 2.205, 7.356], [6.778, 5.261, 6.557], [0.956, 6.859, 12.248], [9.443, 6.507, 6.712], [0.692, 0.691, 9.196], [7.822, 8.735, 12.918], [1.699, 2.822, 7.547], [9.465, 6.393, 8.343], [7.808, 2.2, 5.305], [8.457, 4.63, 11.952], [5.798, 6.054, 10.418], [3.26, 8.761, 5.873], [8.896, 4.941, 10.409], [5.09, 1.649, 5.04], [9.194, 1.832, 6.082], [2.873, 1.783, 9.729], [2.887, 8.726, 11.058], [9.324, 9.931, 8.235], [8.618, 7.562, 10.686], [3.969, 6.852, 8.739], [2.619, 8.9, 7.351], [6.53, 4.688, 8.057], [9.074, 0.63, 12.793], [5.637, 4.493, 11.109], [3.077, 2.262, 8.183], [6.088, 8.315, 7.003], [6.265, 6.781, 6.512], [9.5, 6.387, 9.952], [0.753, 1.706, 11.562], [3.602, 1.123, 5.526], [4.282, 4.294, 11.852], [8.343, 5.433, 6.212], [1.749, 6.509, 7.713], [10.331, 7.954, 12.746], [1.218, 5.563, 13.061], [5.746, 3.326, 8.434], [9.608, 0.916, 8.843], [5.17, 7.355, 9.7], [5.972, 8.356, 8.635], [3.092, 10.142, 5.023], [4.138, 3.494, 8.284], [6.709, 9.644, 20.317], [0.297, 7.904, 21.954], [0.345, 9.656, 23.908], [6.455, 0.416, 13.481], [1.711, 9.654, 22.434], [3.939, 8.117, 18.222], [6.695, 8.024, 18.259], [6.96, 2.647, 22.452], [0.038, 7.832, 19.823], [5.549, 0.902, 21.964], [8.154, 2.614, 18.763], [6.753, 0.897, 18.342], [9.552, 4.398, 23.544], [2.538, 6.284, 16.39], [8.404, 9.652, 23.974], [0.275, 4.301, 19.712], [2.718, 2.599, 16.258], [8.071, 4.397, 22.165], [4.342, 5.944, 19.374], [6.96, 6.148, 22.452], [3.147, 9.652, 23.968], [8.406, 6.151, 23.974], [1.711, 2.653, 22.431], [7.003, 4.383, 18.396], [5.348, 7.866, 19.762], [6.711, 2.613, 20.345], [1.433, 0.772, 18.263], [6.963, 9.649, 22.448], [9.201, 8.136, 18.255], [8.593, 6.1, 16.427], [5.59, 2.647, 23.924], [5.544, 4.397, 21.966], [1.71, 6.154, 22.434], [2.826, 7.904, 22.15], [1.446, 6.218, 20.266], [8.074, 7.899, 22.16], [9.55, 7.9, 23.544], [5.606, 4.45, 19.847], [6.682, 6.239, 20.338], [5.546, 7.893, 21.965], [8.405, 2.647, 23.977], [9.552, 0.901, 23.543], [5.591, 6.146, 23.924], [2.765, 9.666, 18.812], [0.294, 4.403, 21.952], [5.32, 0.963, 19.75], [9.448, 9.661, 20.235], [9.225, 0.859, 18.312], [0.347, 2.653, 23.909], [2.695, 2.451, 18.137], [9.525, 6.001, 19.573], [4.293, 4.401, 23.546], [5.589, 9.65, 23.915], [2.626, 6.389, 18.253], [1.383, 8.075, 18.331], [2.828, 0.902, 22.148], [9.416, 2.609, 20.293], [4.293, 7.9, 23.546], [4.361, 2.878, 19.363], [8.441, 10.073, 15.18], [0.122, 0.91, 19.87], [2.824, 4.406, 22.15], [0.346, 6.151, 23.91], [8.045, 9.703, 18.802], [0.299, 0.907, 21.952], [4.294, 0.9, 23.544], [1.46, 9.686, 20.36], [1.487, 2.554, 20.237], [8.077, 0.9, 22.157], [8.036, 6.318, 18.159], [3.148, 2.653, 23.96], [3.148, 6.154, 23.965], [3.788, 5.895, 14.155], [5.644, 9.683, 16.126], [1.861, 4.398, 18.398], [0.446, 4.628, 15.697], [1.972, 4.308, 10.604], [6.332, 0.205, 10.732], [3.981, 0.688, 18.176], [9.699, 3.688, 18.057], [4.256, 2.113, 13.96], [10.376, 8.02, 15.78], [0.004, 1.215, 15.895], [4.229, 9.675, 20.204]]}, "structure_after_r2SCAN": {"cell_angstrom": [10.5, 10.5, 29.0], "elements": "O Si Si O O Si Si O O Si O O O O O O Si Si O O O O O Si O O O O O Si O O Si Si Si O O O O O Si O Si O O Si O Si O O O O O O Si Si Si O Si O Si O O O O O Si Si Si O O O O O O O Hf O O Hf Hf O Hf O Hf O O Hf O O O Hf O O Hf O Hf O O Hf O O O O Hf O O O Hf Hf O O O Hf O Hf O Hf O O O Hf O Hf O Hf O O O Hf O O Hf O O Hf O Hf O O O Hf O O Rb Rb O Rb Rb Rb O O Rb Rb Rb O", "tags": "011101101001001000001100111100000101100011010011010001100011010011011000122121121211212112122221111211222212211222212111211221121211122122112122111111111111", "positions_angstrom": [[3.617, 1.126, 7.156], [9.588, 1.737, 11.777], [8.103, 10.267, 13.836], [8.935, 1.392, 10.277], [2.63, 7.328, 5.33], [8.791, 7.626, 12.358], [1.662, 0.923, 10.449], [6.095, 4.151, 5.567], [8.61, 6.031, 12.766], [1.507, 3.139, 5.952], [9.418, 0.23, 5.784], [2.037, 8.393, 9.716], [2.141, 4.634, 5.713], [0.182, 6.115, 5.776], [6.055, 3.236, 9.996], [10.441, 2.784, 5.62], [6.279, 2.517, 5.757], [1.749, 6.162, 6.106], [7.219, 9.412, 6.635], [8.988, 1.961, 7.706], [2.492, 10.284, 11.269], [9.229, 3.247, 12.277], [2.459, 2.173, 5.056], [8.832, 9.543, 6.736], [6.855, 4.321, 12.103], [4.468, 8.448, 10.765], [0.495, 6.53, 10.601], [2.37, 7.733, 12.201], [9.32, 8.074, 6.34], [2.61, 7.685, 8.425], [4.846, 8.746, 6.096], [6.202, 2.205, 7.356], [6.778, 5.261, 6.557], [0.973, 6.83, 12.213], [9.443, 6.507, 6.712], [0.674, 0.702, 9.181], [7.88, 8.779, 12.964], [1.699, 2.822, 7.547], [9.465, 6.393, 8.343], [7.808, 2.2, 5.305], [8.429, 4.643, 11.94], [5.893, 6.101, 10.356], [3.26, 8.761, 5.873], [8.883, 4.964, 10.398], [5.09, 1.649, 5.04], [9.194, 1.832, 6.082], [2.874, 1.743, 9.705], [2.875, 8.714, 11.061], [9.324, 9.931, 8.235], [8.639, 7.592, 10.693], [3.969, 6.852, 8.739], [2.619, 8.9, 7.351], [6.53, 4.688, 8.057], [9.192, 0.608, 12.8], [5.657, 4.542, 11.028], [3.077, 2.262, 8.183], [6.088, 8.315, 7.003], [6.265, 6.781, 6.512], [9.499, 6.414, 9.965], [0.742, 1.721, 11.523], [3.602, 1.123, 5.526], [4.218, 4.366, 11.558], [8.343, 5.433, 6.212], [1.749, 6.509, 7.713], [10.359, 7.92, 12.702], [1.195, 5.477, 12.924], [5.746, 3.326, 8.434], [9.578, 0.909, 8.868], [5.175, 7.382, 9.705], [5.972, 8.356, 8.635], [3.092, 10.142, 5.023], [4.138, 3.494, 8.284], [7.141, 9.772, 19.878], [0.735, 8.018, 21.59], [0.784, 9.77, 23.545], [6.704, 0.505, 13.758], [2.15, 9.768, 22.07], [4.353, 8.21, 17.938], [7.103, 8.088, 17.878], [7.399, 2.761, 22.089], [0.443, 7.962, 19.478], [5.987, 1.016, 21.6], [8.613, 2.723, 18.458], [7.164, 1.038, 17.915], [9.99, 4.512, 23.181], [2.835, 6.473, 16.089], [8.842, 9.766, 23.61], [0.696, 4.43, 19.391], [3.23, 2.812, 15.967], [8.51, 4.511, 21.802], [4.781, 6.02, 18.986], [7.398, 6.262, 22.088], [3.585, 9.766, 23.604], [8.844, 6.265, 23.61], [2.149, 2.767, 22.067], [7.386, 4.457, 17.994], [5.8, 7.972, 19.426], [7.142, 2.714, 19.975], [1.875, 0.879, 17.898], [7.402, 9.763, 22.084], [9.617, 8.211, 17.892], [8.949, 6.165, 16.068], [6.028, 2.761, 23.561], [5.983, 4.511, 21.602], [2.148, 6.268, 22.07], [3.265, 8.018, 21.786], [1.871, 6.341, 19.881], [8.513, 8.013, 21.797], [9.989, 8.014, 23.18], [6.036, 4.558, 19.503], [7.123, 6.34, 19.941], [5.984, 8.007, 21.602], [8.843, 2.761, 23.614], [9.991, 1.015, 23.179], [6.029, 6.26, 23.561], [3.201, 9.782, 18.511], [0.733, 4.517, 21.589], [5.788, 1.044, 19.39], [9.85, 9.787, 19.808], [9.67, 1.006, 17.933], [0.786, 2.767, 23.546], [3.121, 2.575, 17.862], [9.948, 6.116, 19.241], [4.732, 4.515, 23.182], [6.028, 9.764, 23.551], [3.025, 6.506, 17.971], [1.804, 8.222, 18.01], [3.267, 1.016, 21.784], [9.871, 2.726, 19.963], [4.732, 8.014, 23.182], [4.828, 2.992, 18.934], [8.792, 9.997, 15.209], [0.556, 1.009, 19.523], [3.263, 4.52, 21.786], [0.785, 6.265, 23.547], [8.484, 9.812, 18.337], [0.738, 1.021, 21.588], [4.733, 1.014, 23.181], [1.865, 9.814, 20.006], [1.934, 2.651, 19.85], [8.516, 1.014, 21.794], [8.444, 6.401, 17.833], [3.586, 2.767, 23.597], [3.586, 6.268, 23.602], [3.891, 5.002, 14.24], [5.696, 9.174, 15.812], [2.273, 4.506, 18.072], [0.782, 4.668, 15.534], [1.828, 4.22, 10.668], [5.757, 0.734, 11.388], [4.432, 0.782, 17.807], [10.085, 3.859, 17.741], [6.017, 2.467, 15.668], [10.894, 8.038, 15.573], [0.545, 1.239, 15.588], [4.66, 9.796, 19.876]]}, "run_times": ["melt and quench of 2 cells with the learned potential PET-MAD, 64 runs (156 atoms): 2,021 to 5,232 s each on 4 vCPUs (AMD EPYC, Intel Xeon).", "r²SCAN relaxation, 121 runs (156 atoms): 140 to 1,164 s each on 16 vCPUs (AMD EPYC, Intel Xeon).", "HSE06 single point, 4 runs (156 atoms): 389 to 1,005 s each on 16 vCPUs (AMD EPYC, Intel Xeon)."]}